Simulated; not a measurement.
{"formula": "Ba2BN2Cl", "space_group": "I4_132", "property": "effective masses", "method": {"name": "r²SCAN without spin–orbit coupling or phonons, as the bare bands' conductivity masses, averaged over each edge's carriers at 300 K", "program": "The DFT code and BoltzTraP2 26.3.1", "known_error": "We have no test on bands as narrow as its holes', whose masses depend strongly on the functional, and whose real carriers often hop as small polarons, while in our tests the electrons' masses of 12 semiconductors were 8% off HSE06's."}, "notes": ["The distance to the next band is the least at one k-point, among the states within 0.1 eV of the edge.", "A density-of-states mass gives the effective density of states at 300 K, and can lie under the conductivity mass where a band isn't parabolic.", "Spin–orbit coupling splits a degenerate valence top, and in our tests on nine cubic crystals made the holes' density-of-states mass 1.8 times lighter.", "The remaining notes are on the crystal's structure and ground state.", "A real form can lie above another if it is made at high pressure or temperature. DFT can also misrank two forms, as r²SCAN puts rutile above anatase, and hcp Co above bcc.", "The gap in r²SCAN is typically 20 to 30% too narrow, by our tests."], "values": {"electron_mass_mₑ": 0.62, "electron_density_of_states_mass_mₑ": 0.58, "effective_density_of_conduction_states_at_300_K_per_cm3": 1.1e+19, "conduction_bottom_at": "Γ", "distance_to_the_next_conduction_band_eV": 0.14, "hole_mass_mₑ": 11, "hole_density_of_states_mass_mₑ": 9.9, "effective_density_of_valence_states_at_300_K_per_cm3": 7.9e+20, "valence_top_at": "H", "distance_to_the_next_valence_band_eV": 0.0}, "structure": {"cell": {"a": 14.743}, "sites": [["Ba", "8b", 0.875, 0.875, 0.875], ["Ba", "16e", 0.0312, 0.0312, 0.0312], ["Ba", "24f", 0.4089, 0, 0.25], ["B", "24h", 0.125, 0.4144, 0.8356], ["N", "48i", 0.0423, 0.4399, 0.8631], ["Cl", "24h", 0.125, 0.2337, 0.0163]], "relaxed_in": "r²SCAN", "starting_structure": "a calculated one from the Materials Project"}, "ground_state": {"method": "r²SCAN", "program": "dft", "energy_above_hull_meV_per_atom": 10, "magnetic_order": "none"}, "notes_on_the_results": {"notes": ["Two bands meet at the valence top, to within 5 meV.", "The remaining notes are on the crystal's structure and ground state.", "The crystal lies 10 meV per atom above another structure of this formula, one from OQMD in space group R-3m."]}, "run_times": {"this_property": ["r²SCAN single point with band energies, 5 runs (72 atoms, 2×2×2 k-mesh): from 28 s (bands at 7 k-points) to 14 min (bands at 320 k-points) on 16 vCPUs (AMD EPYC), summing to 32 min.", "BoltzTraP2, band interpolation and Boltzmann transport (72 atoms, 23 bands, 79 irreducible k-points): 3 s on 4 vCPUs (AMD EPYC).", "Together these used 8.5 vCPU-hours."]}}